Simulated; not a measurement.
{"formula": "LaTe", "space_group": "Fm-3m", "property": "the elastic constants, and the bulk, shear and Young's moduli, in HSE06+D3", "method": {"name": "small strains in HSE06, starting from the crystal as relaxed in HSE06+D3", "program": "dft", "run_in": "HSE06+D3", "as_run": ["The DFT code strained the relaxed crystal in HSE06+D3. Its stresses are corrected for a coarse k-mesh by runs of r²SCAN+rVV10. r²SCAN has next to no gap there, so that correction is rough."], "in_general": "The crystal is relaxed in HSE06, with D3 dispersion if its ground state is in HSE06+D3 or has layers, chains or molecules, and strained slightly along each independent direction, in its magnetic order. Each cell's atoms are relaxed on a coarse k-mesh, and r²SCAN's change of stress on a fine one corrects for that, except in magnetic, correlated or nearly gapless insulators. The moduli are Hill's means at 0 K. The DFT code relaxes the crystal and each strained cell's atoms, and gives the stresses. Our own scripts combine them and fit the constants.", "caveats": ["Those differ slightly, which adds to the error of any difference between the runs, and can by itself fail a check."]}, "caution": "Some of these results are doubtful; see the notes after them.", "values": {"bulk_modulus_in_HSE06+D3_in_GPa": 69, "shear_modulus_in_HSE06+D3_in_GPa": 26, "Young's_modulus_in_HSE06+D3_in_GPa": 68}, "structure": {"cell": {"a": 6.339}, "sites": [["La", "4a", 0, 0, 0], ["Te", "4b", 0.5, 0.5, 0.5]], "relaxed_in": "HSE06+D3", "starting_structure": "a measured one from the Crystallography Open Database"}, "notes_on_the_results": {"notes": ["The DFT code strained the relaxed crystal in HSE06+D3. Its stresses are corrected for a coarse k-mesh by runs of r²SCAN+rVV10. r²SCAN has next to no gap there, so that correction is rough.", "Elastic constants in GPa (atoms relaxed under strains of about 2%): C₁₁ = 187, C₁₂ = 10.1, C₄₄ = 7.3.", "A polycrystal, by Hill's mean: bulk modulus 69.0 GPa, shear modulus 25.6 GPa, Young's modulus 68.3 GPa, Poisson's ratio 0.33. The crystal is so anisotropic that the mean is only a rough guide, since Reuss's and Voigt's bounds put the shear modulus between 11.5 and 39.7 GPa.", "With 1,000 k-points on the coarse mesh in place of 729, the bulk and shear moduli are 69.0 and 24.8 GPa, and single strains' stiffnesses move by up to 9%.", "Held at the hybrid's lattice and not its own, and with its atoms relaxed, r²SCAN+rVV10 gives a bulk modulus of 78.0 GPa and a shear modulus of 26.7 GPa."], "on_the_method": {"caveats": ["With 1,000 k-points on the coarse mesh in place of 729, the bulk and shear moduli are 69.0 and 24.8 GPa, and single strains' stiffnesses move by up to 9%."]}}, "run_times": {"this_calculation": ["r²SCAN+rVV10 relaxation in a fixed cell for the elastic constants (2 atoms, 18×18×18 k-mesh, 1 step): 12 s on 4 vCPUs (Intel Xeon).", "r²SCAN+rVV10 relaxation in a fixed cell for the elastic constants, 2 runs (2 atoms, 18×18×18 k-mesh, 1 step): 15 to 16 s each on 16 vCPUs (Intel Xeon).", "HSE06+D3 relaxation in a fixed cell for the elastic constants, 2 runs (2 atoms, 9×9×9 k-mesh, 1 step): 47 to 49 s each on 16 vCPUs (AMD EPYC).", "r²SCAN+rVV10 single point for the elastic constants, 4 runs (2 atoms): from 4 s (9×9×9 k-mesh) to 6 s (10×10×10 k-mesh) on 4 vCPUs (Intel Xeon), summing to 19 s.", "r²SCAN+rVV10 single point for the elastic constants, 2 runs (2 atoms, 18×18×18 k-mesh): 22 s each on 4 vCPUs (Intel Xeon).", "HSE06+D3 single point for the elastic constants, 2 runs (2 atoms, 10×10×10 k-mesh): 76 s to 3.2 min each on 16 vCPUs (Intel Xeon).", "Together these used 1.8 vCPU-hours."]}}